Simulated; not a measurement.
{"formula": "TiP3TeO12", "space_group": "R3c", "property": "band gap", "method": {"name": "HSE06, without phonons or spin–orbit coupling, but for the values that name the coupling", "program": "dft", "known_error": "In our tests HSE06 closed several narrow gaps, of up to 0.3 eV, and an optical one of 0.75 eV. A zero can also be false where the real crystal has a lower symmetry."}, "notes": ["The calculation keeps the crystal's symmetry, so it could miss a gap that needs orbitals or charges to order, or atoms to pair."], "structure": {"cell": {"a": 8.622, "c": 22.158}, "sites": [["Ti", "6a", 0, 0, 0.0019], ["P", "18b", 0.0025, 0.2899, 0.1091], ["Te", "6a", 0, 0, 0.2151], ["O", "18b", 0.0234, 0.1954, 0.0549], ["O", "18b", 0.0167, 0.188, 0.7712], ["O", "18b", 0.1581, 0.4458, 0.8341], ["O", "18b", 0.1707, 0.4699, 0.1193]], "relaxed_in": "r²SCAN", "starting_structure": "a calculated one from the Materials Project"}, "values": {"band_gap_eV": 0.0, "band_gap_with_spin_orbit_eV": 0.0}, "ground_state": {"method": "r²SCAN", "program": "dft", "energy_above_hull_meV_per_atom": 53, "band_gap_eV": 0.0, "band_gap_with_spin_orbit_eV": 0.0, "magnetic_order": "none"}, "notes_on_the_results": {"notes": ["When HSE06 is made self-consistent with spin–orbit coupling, there is still no gap.", "The remaining notes are on the crystal's structure and ground state.", "The ground state's Fermi level lies about 1.1 eV above a gap of about 0.7 eV, with 2 electrons between them for every 34 atoms, and about 1.1 eV below a gap of about 0.4 eV, with 2 holes between them for every 34 atoms."]}, "run_times": {"this_property": ["HSE06 single point with band energies (34 atoms, 50 k-points, bands at 6 k-points): 2.5 min on 16 vCPUs (AMD EPYC).", "HSE06 single point (34 atoms, 50 k-points): 2.4 min on 16 vCPUs (AMD EPYC).", "r²SCAN+SOC single point with band energies (34 atoms, 4×4×4 k-mesh, with a search for the band edges over many further k-points): 3.2 min on 16 vCPUs (AMD EPYC).", "HSE06+SOC single point with band energies (34 atoms, 50 k-points, bands at 2 k-points): 18 min on 16 vCPUs (AMD EPYC).", "Together these used 7.0 vCPU-hours."]}}